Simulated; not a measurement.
{"formula": "NaMn2VF8", "space_group": "Cmmm", "property": "Bader charges", "method": {"name": "r²SCAN+U (U = 1.7 eV on Mn and 1 eV on V), with Bader's analysis of the density", "program": "our DFT code", "known_error": "In our tests on over 100 crystals, our DFT code's and VASP's mean charges of an element differed by 0.01 e in the median, and by about 0.3 e at most, in perchlorates, where our DFT code's match a calculation with all the electrons."}, "notes": ["Sites are numbered by element in the order of the structure's list, and are given only where an element's atoms differ by 0.05 e or more.", "A Bader charge is not an oxidation state: in a salt it's usually smaller, and in an alloy it also counts how the atoms share the space.", "Our own script averages the atoms' charges, and gives any maximum of the density on a bond between two like atoms of a non-metal or metalloid to those atoms.", "The remaining notes are on the crystal's structure and ground state.", "In our tests on five chlorides and bromides, the gap in r²SCAN with a U was up to 1.5 eV too narrow. We have tested no fluoride, whose gap may be several eV too narrow.", "r²SCAN+U can choose the wrong magnetic order, or give one to a crystal that really has none."], "values": {"mean_charges_e": {"Na": 0.91, "Mn": 1.67, "V": 2.13, "F": -0.8}, "charges_of_unlike_sites_e": {"F1": -0.83, "F2": -0.8, "F3": -0.78}, "mean_basin_volumes_Å3": {"Na": 7.9, "Mn": 10.2, "V": 7.9, "F": 14.9}}, "structure": {"cell": {"a": 6.868, "b": 6.886, "c": 6.575}, "sites": [["Na", "2a", 0, 0, 0], ["Mn", "4l", 0, 0.5, 0.248], ["V", "2d", 0, 0, 0.5], ["F", "4i", 0, 0.3134, 0], ["F", "4j", 0, 0.2942, 0.5], ["F", "8o", 0.1927, 0, 0.2881]], "relaxed_in": "r²SCAN+U (U = 1.7 eV on Mn and 1 eV on V)", "starting_structure": "a calculated one from the Alexandria database"}, "ground_state": {"method": "r²SCAN+U", "program": "our DFT code", "energy_above_hull_meV_per_atom": 11, "magnetic_order": "antiferromagnetic"}, "run_times": {"this_property": ["Our DFT code, r²SCAN+U single point with Bader charges (24 atoms, 128 k-points, spin-polarised): 38 s on 16 vCPUs (Intel Xeon)."]}}